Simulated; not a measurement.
{"formula": "Sr2MgPd3Al4", "space_group": "P-4m2", "property": "orbital make-up of the electronic states", "method": {"name": "r²SCAN, with Löwdin's projections of the states", "program": "our DFT code", "known_error": "In our tests on 61 crystals, our DFT code and VASP agreed within 0.05 eV on a centre and 1 point on a share nine times in ten, but another choice of orbitals often changes a share by 10 to 60% of itself, and typically moves a centre by 0.1 eV, or by 0.3 for an early metal's d and 0.7 for a metal's p."}, "notes": ["Our DFT code projects the states on free atoms' orbitals, made orthogonal by Löwdin's method, and our own script averages over energy, so counts and shares are approximate.", "A shell's centre is the mean energy of the middle 80% of its filled states, over all its element's atoms, and its marks are the means around their 10% and 90% points. Its count includes its share of the bonds, so a formally empty shell has one too.", "Energies are from the Fermi level, and states are counted down to −12 eV, or −17 for Al 3p. A shell may have gaps between its marks, so its centre is a mean and needn't be a level. Weight in a distant band can pull a mark far out, and the centre too.", "Densities of states are of both spins, and are converged to about 5%, except beside narrow peaks and in dips. Those at the Fermi level are averaged over about 0.1 eV, so beside a steep edge they take in its tail.", "The rest of the states lies in shells that aren't named, such as most elements' outer s, or in no orbital, as between the atoms. Most metals' empty p shells aren't projected on, so their neighbours' counts and shares take in part of that weight.", "The empty d shell of Sr is projected on for the shares, and not for the counts.", "The d shell of Sr is wide enough to take in part of the neighbours' states, so its weight at the Fermi level can be too high."], "values": {"filled_shells": {"Pd 4d": {"electrons_per_atom": 9.4, "centre_eV": -3.44, "lower_mark_eV": -4.6, "upper_mark_eV": -2.3}, "Al 3p": {"electrons_per_atom": 2.4, "centre_eV": -2.32, "lower_mark_eV": -5.3, "upper_mark_eV": -0.3}}, "states_at_the_fermi_level_per_eV_per_atom": 0.62, "mean_states_per_eV_per_atom_in_ranges_from_the_fermi_level": {"−1.5 to 0 eV": 0.46, "−0.3 to 0 eV": 0.61, "0 to 0.3 eV": 0.58, "0 to 1.5 eV": 0.44}, "shares_at_the_fermi_level_percent": {"Al 3p": 54, "Sr 4d": 21, "Pd 4d": 12, "the rest": 13}, "states_at_the_fermi_level_per_eV_per_atom_of_its_element": {"Sr 4d": 0.67, "Pd 4d": 0.25, "Al 3p": 0.84}}, "structure": {"cell": {"a": 4.321, "c": 11.241}, "sites": [["Sr", "2g", 0, 0.5, 0.2595], ["Mg", "1a", 0, 0, 0], ["Pd", "1b", 0.5, 0.5, 0], ["Pd", "2g", 0, 0.5, 0.6222], ["Al", "1c", 0.5, 0.5, 0.5], ["Al", "1d", 0, 0, 0.5], ["Al", "2g", 0, 0.5, 0.8545]], "relaxed_in": "r²SCAN", "starting_structure": "a calculated one from the Alexandria database"}, "ground_state": {"method": "r²SCAN", "program": "our DFT code", "energy_above_hull_meV_per_atom": 108, "magnetic_order": "none"}, "notes_on_the_results": {"notes": ["Within 1.5 eV of the Fermi level the density of states, per eV and atom and averaged over about 0.1 eV, is highest (0.62) at the Fermi level. Within 1.5 eV of the Fermi level it is lowest (0.29) at +1.45 eV."]}, "run_times": {"this_property": ["Our DFT code, r²SCAN single point with density of states, 2 runs (10 atoms, 256 k-points, 1,350-point k-mesh for the density of states): 25 to 33 s each on 16 vCPUs (AMD EPYC).", "Of these, the runs added for the analysis of the shells (methods run: r²SCAN) used 6.7 vCPU-minutes.", "Of these, the runs added for the analysis of the Fermi level (methods run: r²SCAN) used 8.8 vCPU-minutes.", "A calculation may also rest on runs that weren't added for it."]}}